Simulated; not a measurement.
{"property": "capture of carriers at a defect's level", "host": "α-Al₂O₃", "formula": "Al2O3", "space_group": "R-3c", "defect": "C on a site of O next to La on a site of Al", "symbol": "C_O–La_Al", "level": "(+2/+1)", "series": ["Capture at the levels of C_O–La_Al in α-Al₂O₃", "Capture at the (+2/+1) level of C_O in α-Al₂O₃, alone and with a neighbouring defect", "Capture at the (+2/+1) level of La_Al in α-Al₂O₃, alone and with a neighbouring defect"], "method": "Every value is calculated by DFT, and not measured, in our plane-wave PAW DFT code. Each is under its method's name: the screened hybrid HSE06; DD-r²SCAN, which is r²SCAN with a share of 1/ε∞ = 0.322 of unscreened exact exchange; the middle-range hybrid HISS; or plain r²SCAN, whose gap is too narrow. The cell has 190 sites, on r²SCAN's lattice, with one mean-value k-point and smooth cutoffs centred on 510 eV (HSE06 and HISS) and 540 eV (DD-r²SCAN and r²SCAN). Each charge's start came from a search of many sites, shapes and spins in r²SCAN and HSE06, on an earlier build. HSE06 relaxed those starts. To find two states that a downhill path joins, one charge's structure is then given the other charge and relaxed. Each method relaxed both states at those spins, and followed each along the line through the minima, with closed shells kept unpolarised. Lower electronic states were searched for at both minima's structures, and not at the other points. The points take a looser SCF tolerance than the default, which moved a test's energy by under 0.2 meV. Where the carrier leaves its orbital on the defect, the difference of the two curves is extended as a straight line. Levels have Kumagai and Oba's correction (Phys. Rev. B 89, 195205), and count from that method's own band edges. The ions beyond the cell are added, as a second vibration that a point charge displaces, to the relaxation energies, Huang–Rhys factors, light, barriers and cross-sections. Cross-sections follow Alkauskas, Yan and Van de Walle (Phys. Rev. B 90, 075202), on each method's anharmonic curves. All take HSE06's electron–phonon coupling with the bands within 26 meV of the edge, uncorrected for the cell's charge, and a point charge's Sommerfeld factor at HSE06's harmonic mean mass. That analysis is by our own code. There is no spin–orbit coupling, dispersion term, vibrational entropy or narrowing of the gap by vibrations.", "lab_check": {"result": "This kind missed most of the marks that were set before it was compared with measurements. Only its levels passed. The figures are HSE06's, mostly for Si, Ge and GaN, and no gate oxide or silicon nitride was checked.", "levels": "Passed in HSE06 and DD-r²SCAN, and missed in the other two. 55 of 57 were found, and missed by 0.13 eV on average (10% of the gap), and by up to 0.67. DD-r²SCAN's missed by 0.13, HISS's by 0.18 and r²SCAN's by 0.28. Differences within a host missed by 0.14 eV, which is 90% of their mean size, though those over 0.2 eV had the right sign in 93% of pairs. The only three in oxides (Ga₂O₃ and ZnO) were all about 0.4 eV too shallow (34 to 71% of their depth). HSE06's gaps of GaN and AlN are 8% too narrow, and the other hybrids' 5 to 16% too wide. Oxides' gaps may be further off.", "relaxation_energies": "Missed. 20 were too large by 0.17 eV on average (53% of the measured mean), as an offset and not a factor, and the other hybrids' were larger still. In GaN about 0.07 eV of that comes from how the measured ones are defined. Changes within a host were good to 28%, and those over 0.1 eV had the right sign in 96% of pairs. Ten phonon energies were 37% too low, largely as they leave out the ions beyond the cell.", "light": "Missed. All 16 energies were too low, by 0.45 eV on average (17%; DD-r²SCAN's missed by 12% and HISS's by 11%) and by up to 1.3 in ZnO, though changes over 0.2 eV within a host all had the right sign. Ten widths in GaN were within 11% on average, but their order was unreliable.", "cross_sections": "Missed badly. 30 of 44 got a value. The 16 that release under three times their relaxation energy were off by a median factor of 10, and by up to 10⁵. The other 14 were off by a median factor of about 6,000, and by up to 10¹⁰ or more, nearly all too low, as were all 7 at attractive centres.", "barriers": "Missed. The cross-sections' own had a value for only 11, which missed by 0.02 eV on average, or as much as their size. Of the 16 classical barriers on the curves, 8 were under 0.1 eV, and the rest were 0.12 to 2.3 eV. So a high barrier or a small cross-section here doesn't show that the real capture is slow."}, "known_error": "A random sample, of 69 levels of 25 defects, was repeated in HSE06 in a cell about twice as large, at one k-point. In gaps over 2 eV the levels moved by 0.3% of the gap on average, the relaxation energies by 1.5% of their mean and the barriers by 5% of theirs. In narrower gaps those were 1.3%, 7% and 27%, the last mostly in a few cases. Cross-sections typically moved under twofold, but at worst by over 10⁵ (in Ge). By the later, fuller set of those repeats, about one in nine distances between the minima, and one in seven Huang–Rhys factors, moved by 10% or more. Searching 26 crossings in all coordinates changed their barriers by about 20% of their mean, and lowered 5 by over 0.1 eV. In a small cell, VASP's HSE06 repeated 172 sums of the two relaxation energies to 0.3% of their mean in the wider gaps, and to 0.5% in the narrower. In one more it ended in another electronic state, and was 55% higher. A barrier that rests on an extended curve is rough. Searching 61 defects again, with three times the random moves, found a lower state at 7 of their 183 stable charges (4%).", "definitions": "Q is the mass-weighted distance along the straight line from the higher charge's minimum (x = 0) to the lower's (x = 1). A charge's relaxation energy is its energy at the other's structure above its own minimum. Its phonon energy is from the cell's curvature along Q about that minimum, and its Huang–Rhys factor counts the phonons in its relaxation. A barrier on the curves is the least classical energy at which the two states meet, with the carrier at its band's edge. Tunnelling or a crossing off the line can make a real activation energy far lower, and a repulsive centre's field adds to it. Marcus's is (released − λ)²/4λ, for the mean relaxation energy λ, where the two are within twofold. A capture is inverted if it releases more than the final charge's relaxation energy. Light's energies are vertical ones, between the level and that band's edge. They're given where they lie in the gap and both charges keep the carrier on the defect, and don't show that it glows. A width is at half height, for a Gaussian. It takes one vibration along the line for all those in the cell, and so is narrower than they would give wherever soft and stiff ones both take part. A cross-section is for direct capture by many phonons alone, into one final structure, and is the coefficient over √(3kT/m), with the density-of-states mass. It leaves out capture through excited or hydrogen-like states, other vibrations, Auger capture and light, so a real one can be far larger. The carrier is taken to be in its band, though many oxides trap holes by themselves. A host's atom between the sites, with an empty site beside it, has sometimes just swung aside by about 1 Å, with its bonds whole. A small v is a vacancy.", "notes_with_values_in_HSE06_unless_they_name_another_method": ["Some of these results are doubtful; see the notes after them."], "band_gap_eV": {"HSE06": 8.11, "DD-r²SCAN": 10.15, "HISS": 9.45, "r²SCAN": 7.15}, "level_above_valence_band_eV": {"HSE06": 3.9, "DD-r²SCAN": 4.88, "HISS": 4.56, "r²SCAN": 2.94}, "distance_between_the_minima_u½Å": {"HSE06": 4.09, "DD-r²SCAN": 4.07, "HISS": 4.12, "r²SCAN": 4.04}, "longest_move_of_an_atom_Å": {"HSE06": 0.77, "DD-r²SCAN": 0.76, "HISS": 0.77, "r²SCAN": 0.76}, "part_of_each_relaxation_energy_from_ions_beyond_the_cell_eV": 0.39, "states": [{"charge": 2, "net_spin_μB": 0, "structure_in_HSE06": "One C lies between the sites, with 2 O at 1.45 to 1.53 Å, 2 Al at 1.95 to 1.96 Å and 1 La at 2.50 Å. One La lies 0.63 Å from a 6-fold site of Al, with 9 O at 2.16 to 3.00 Å and 1 C at 2.50 Å. A 4-fold site of O is empty, 1.49 Å from the C and 1.34 Å from the La. Those two atoms are 2.50 Å apart.", "relaxation_energy_eV": {"HSE06": 2.77, "DD-r²SCAN": 2.94, "HISS": 3.01, "r²SCAN": 2.52}, "phonon_energy_meV": {"HSE06": 58, "DD-r²SCAN": 59, "HISS": 61, "r²SCAN": 53}, "Huang_Rhys_factor": {"HSE06": 45.0, "DD-r²SCAN": 47.0, "HISS": 46.0, "r²SCAN": 44.0}}, {"charge": 1, "net_spin_μB": 1, "structure_in_HSE06": "One C lies between the sites, with 1 O at 1.44 Å, 3 Al at 1.94 to 2.27 Å and 1 La at 2.38 Å. One La lies 0.62 Å from a 6-fold site of Al, with 9 O at 2.17 to 2.99 Å and 1 C at 2.38 Å. A 4-fold site of O is empty, 1.08 Å from the C and 1.38 Å from the La. Those two atoms are 2.38 Å apart. Of the host's other atoms, these have drawn apart: Al–O from 1.97 to 2.57 Å.", "relaxation_energy_eV": {"HSE06": 2.51, "DD-r²SCAN": 2.65, "HISS": 2.64, "r²SCAN": 2.52}, "phonon_energy_meV": {"HSE06": 43, "DD-r²SCAN": 44, "HISS": 45, "r²SCAN": 43}, "Huang_Rhys_factor": {"HSE06": 52.0, "DD-r²SCAN": 55.0, "HISS": 54.0, "r²SCAN": 53.0}}], "electron_capture": {"reaction": "C_O–La_Al(+2) + e⁻ → C_O–La_Al(+1)", "centre": "attractive", "energy_released_eV": {"HSE06": 4.21, "DD-r²SCAN": 5.27, "HISS": 4.89, "r²SCAN": 4.21}, "barrier_on_the_curves_eV": {"HSE06": "not found, as the level stops moving", "DD-r²SCAN": "not found, as the level stops moving", "HISS": "not found, as the level stops moving"}, "Marcus's_barrier_eV": {"HSE06": 0.23, "DD-r²SCAN": 0.55, "HISS": 0.37, "r²SCAN": 0.28}, "emitted_light_eV": {"HSE06": 1.7, "DD-r²SCAN": 2.62, "HISS": 2.24, "r²SCAN": 1.69}, "its_width_at_0_K_eV": {"HSE06": 0.53, "DD-r²SCAN": 0.53, "HISS": 0.53, "r²SCAN": 0.56}, "absorbed_light_that_frees_the_carrier_eV": {"HSE06": 6.98, "DD-r²SCAN": 8.21, "HISS": 7.9, "r²SCAN": 6.74}, "doubts_on_the_cross_section": "An attractive centre often captures much faster through its hydrogen-like states.", "direct_multiphonon_cross_section_at_300_K_cm²": {"r²SCAN": 1.4e-18}, "in_HSE06": {"coupling_eV_per_u½Å": 0.11, "coupling_taken_at": "C_O–La_Al(+1)", "Sommerfeld_factor_at_300_K": 20.0}}, "hole_capture": {"reaction": "C_O–La_Al(+1) + h⁺ → C_O–La_Al(+2)", "centre": "repulsive", "energy_released_eV": {"HSE06": 3.9, "DD-r²SCAN": 4.88, "HISS": 4.56, "r²SCAN": 2.94}, "barrier_on_the_curves_eV": {"r²SCAN": 0.04}, "Marcus's_barrier_eV": {"HSE06": 0.15, "DD-r²SCAN": 0.39, "HISS": 0.26, "r²SCAN": 0.02}, "emitted_light_eV": {"HSE06": 1.13, "DD-r²SCAN": 1.94, "HISS": 1.55, "r²SCAN": 0.41}, "its_width_at_0_K_eV": {"HSE06": 0.66, "DD-r²SCAN": 0.69, "HISS": 0.69}, "absorbed_light_that_frees_the_carrier_eV": {"HSE06": 6.42, "DD-r²SCAN": 7.53, "HISS": 7.2, "r²SCAN": 5.46}, "doubts_on_the_cross_section": "With the coupling at C_O–La_Al(+1) instead, HSE06 gives 1.8e-21 cm².", "direct_multiphonon_cross_section_at_300_K_cm²": {"HSE06": 1e-19, "DD-r²SCAN": 1.5e-23, "HISS": 1.9e-21, "r²SCAN": 1.5e-17}, "its_range_among_the_hybrids_in_decades": 3.8, "in_HSE06": {"coupling_eV_per_u½Å": 0.027, "coupling_taken_at": "C_O–La_Al(+2)", "Sommerfeld_factor_at_300_K": 0.0013, "coefficient_at_300_K_cm³_per_s": 8.3e-13, "cross_section_cm²": {"150 K": 8.5e-21, "450 K": 4.8e-19}, "its_activation_energy_near_300_K_eV": 0.1}}, "agreement_between_methods": {"the_level_lies": {"in the gap's lower half": "HSE06, DD-r²SCAN, HISS and r²SCAN"}, "the_electron's_capture_is": {"inverted": "HSE06, DD-r²SCAN, HISS and r²SCAN"}, "the_hole's_capture_is": {"inverted": "HSE06, DD-r²SCAN, HISS and r²SCAN"}, "range_of_λ_among_the_hybrids_as_percent_of_its_mean": 7}, "atoms_in_HSE06": {"orbital_that_takes_the_carrier": "By Löwdin's projections at x = 0.43 and one k-point, which can make like atoms differ, it has 35% on C1 (mostly p), 20% on O2 (mostly p), 13% on La1 (mostly d) and 12% on Al3 (mostly p), and 1% on the half of the atoms that is furthest from the defect.", "bonds_and_near_distances_that_change_most_Å_from_+2_to_+1": ["Al3–C1 3.173 → 2.267", "O2–C1 1.533 → 2.352", "O2–Al1 2.400 → 2.146", "Al1–O1 2.458 → 2.307", "Al5–O2 1.966 → 1.816", "Al4–O1 1.841 → 1.985"], "columns": "atom | place at x = 0, in Å from the defect's middle | move to x = 1, in Å | moments at x = 0 and 1, in μB | Bader charges likewise", "nearest_atoms": ["C1 | 0.26 1.27 0.07 | -0.72 -0.25 -0.01 | 0.00 0.47 | -0.47 -1.01", "La1 | 0.17 -1.21 -0.20 | 0.04 -0.03 0.03 | 0.00 0.04 | 2.08 2.05", "O1 | -0.36 2.59 0.09 | -0.26 -0.13 0.06 | 0.00 0.08 | -1.42 -1.43", "O2 | 1.78 1.28 0.17 | 0.09 -0.12 0.08 | 0.00 0.12 | -1.38 -1.62", "Al1 | 0.25 1.19 2.01 | 0.13 0.00 -0.21 | 0.00 0.05 | 2.54 2.55", "Al2 | 0.29 1.24 -1.89 | -0.04 -0.01 0.16 | 0.00 0.02 | 2.54 2.54", "O3 | 2.26 -1.63 0.16 | 0.05 -0.02 0.00 | 0.00 0.01 | -1.62 -1.63", "Al3 | -2.36 -0.16 1.15 | 0.16 0.13 -0.07 | 0.00 0.07 | 2.56 2.55", "O4 | -0.78 -3.17 0.14 | 0.00 -0.02 0.00 | 0.00 0.00 | -1.63 -1.64", "O5 | -1.23 -1.55 -2.11 | 0.01 0.01 0.00 | 0.00 0.00 | -1.66 -1.67", "Al4 | 0.34 4.02 1.01 | -0.04 -0.03 0.01 | 0.00 0.01 | 2.59 2.59", "Al5 | 2.82 -0.14 1.04 | 0.04 0.00 -0.02 | 0.00 0.01 | 2.59 2.58"]}, "curves_in_HSE06": {"columns": "x | Q in u½Å | the cell's energy in eV above its own minimum, of C_O–La_Al(+2) | of C_O–La_Al(+1). Brackets mark a point that the curve leaves out, as one charge's electrons are changing their state there or before it, and a dash one that wasn't obtained.", "points": ["-0.46 | -1.87 | 2.672 | 5.433", "-0.37 | -1.50 | 1.459 | 4.101", "-0.26 | -1.08 | 0.644 | 3.158", "-0.18 | -0.72 | 0.244 | 2.643", "0.00 | 0.00 | 0.000 | 2.119", "0.14 | 0.59 | 0.102 | 1.848", "0.29 | 1.17 | 0.344 | 1.489", "0.43 | 1.76 | 0.664 | 1.040", "0.57 | 2.34 | 1.035 | 0.614", "0.71 | 2.92 | 1.445 | 0.282", "0.86 | 3.51 | 1.891 | 0.073", "1.00 | 4.09 | 2.377 | 0.000", "1.20 | 4.91 | 3.132 | 0.159", "1.38 | 5.66 | 3.933 | 0.642", "1.54 | 6.32 | (4.851) | 1.471", "1.68 | 6.89 | – | 2.674"]}, "repeats": {"HSE06_in_80_sites_at_one_k_point": {"level_above_valence_band_eV": 3.77, "distance_u½Å": 4.03, "relaxation_energies_eV": [2.73, 2.67], "barriers_eV": {"electron": "not found, as the level stops moving", "hole": 0.28}, "sum_of_that_cell's_own_two_relaxation_energies_at_those_structures_eV": {"HSE06 in our DFT code": 4.349, "HSE06 in VASP 6.6.1, at 600 eV": 4.341}}}, "host_crystal": {"primitive_cell_Å": ["-4.7596 0.0000 0.0000", "2.3798 -4.1219 0.0000", "-2.3798 1.3740 4.3321"], "supercell_matrix": [[-2, -3, -1], [0, 2, -1], [3, 0, -1]], "nearest_image_Å": 12.7, "means_over_directions_in_r²SCAN": {"optical_permittivity": 3.1, "static_permittivity": 10.1, "mean_longitudinal_optical_phonon_meV": 108}, "masses_of_one_band_and_valley_in_HSE06": {"electron": {"density_of_states": 0.38, "harmonic_mean": 0.38}, "hole": {"density_of_states": 2.1, "harmonic_mean": 0.9}}}, "notes_on_the_results": {"notes_with_values_in_HSE06_unless_they_name_another_method": ["In C_O–La_Al(+2), C has left its site.", "The search for starts, in HSE06 or r²SCAN, met a state a little under its own lowest C_O–La_Al(+2), at this charge or another, in which the host had rearranged further or another defect had formed. That state wasn't taken as a start.", "At the other charge's structure C_O–La_Al(+2) has a lower electronic state than the one whose values are given: by 0.06 eV in DD-r²SCAN (net spin 0 μB).", "In C_O–La_Al(+1), C has left its site.", "C_O–La_Al(+1) is never the lowest charge (a negative U), by at least 0.26 eV: +2 and 0 are equal at 3.64 eV from the valence band's edge.", "When the lowest C_O–La_Al(+2) was given an electron, it relaxed to a state 1.14 eV above the lowest C_O–La_Al(+1).", "In HSE06, DD-r²SCAN and HISS the level stops moving along the line before it reaches the conduction band. An excited state, which an extended curve may follow, or other motions could still take it there, so this doesn't show that electrons are captured slowly.", "In HSE06, DD-r²SCAN and HISS the carrier moves to other atoms on the way to the conduction band, and the curves follow it. Its first orbital might still reach the band.", "In HSE06, DD-r²SCAN, HISS and r²SCAN an atom moves by over 0.6 Å, so one straight vibration describes the change only roughly.", "In r²SCAN the carrier moves to other atoms on the way to the conduction band, and the curves follow it. Its first orbital might give a lower barrier."]}, "run_times": ["HSE06 relaxation and search for lower electronic states in our DFT code, 4 runs (190 atoms): 18 to 26 s each on one H100.", "HSE06 in our DFT code: both charges' relaxations, the points of both curves, and the searches for lower electronic states, 2 runs (80 to 190 atoms): 164 to 237 s each on one H100.", "HSE06 relaxation of the perfect supercell, and band edges in the primitive cell, in our DFT code, 2 runs (80 to 190 atoms): 9 to 22 s each on one H200.", "HSE06 electron–phonon couplings with the band edges in our DFT code (190 atoms): 111 s on one H100.", "DD-r²SCAN in our DFT code: both charges' relaxations, the points of both curves, and the searches for lower electronic states (190 atoms): 266 s on one H100.", "DD-r²SCAN relaxation of the perfect supercell, and band edges in the primitive cell, in our DFT code (190 atoms): 14 s on one H200.", "HISS in our DFT code: both charges' relaxations, the points of both curves, and the searches for lower electronic states (190 atoms): 291 s on one H100.", "HISS relaxation of the perfect supercell, and band edges in the primitive cell, in our DFT code (190 atoms): 28 s on one H200.", "r²SCAN in our DFT code: both charges' relaxations, the points of both curves, and the searches for lower electronic states (190 atoms): 962 s on 32 vCPUs (AMD EPYC 9755).", "r²SCAN relaxation of the perfect supercell, and band edges in the primitive cell, in our DFT code (190 atoms): 12 s on 32 vCPUs (AMD EPYC)."]}